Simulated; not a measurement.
{"formula": "YGaNpO6", "space_group": "P-31c", "property": "relaxed structure and formation energy", "method": {"name": "r²SCAN", "program": "dft", "known_error": "On compounds of Pa to Cm in our tests, with or without rVV10, it missed over 50 measured formation enthalpies by 0.07 to 0.08 eV per atom and 147 volumes by 2.2% on average."}, "notes": ["A learned potential took the relaxation's first steps, and DFT finished it. No distortion of lower symmetry was looked for, except any that an order of spins or orbitals brings, so the crystal may be unstable against one.", "The values with spin–orbit coupling rest on a further run, with no atom moved and the spins started along c. All the others leave it out. With Pa to Cm we haven't tested the coupling's effect on the formation energy against measurement, and it can differ much between functionals and between programs.", "The hull is built from a list of measured and predicted phases of these elements, in the same method. Most of those were relaxed by a learned potential and then loosely by DFT, which in a few left the potential's cell as it was.", "In our tests the cohesive energies of 22 transition metals missed by 0.4 eV per atom on average, and a compound carries its elements' errors in proportion.", "In our tests the cohesive energies of Th to Cm missed by up to 1 eV per atom.", "Our list of phases has no other structure of this formula, so none was compared.", "A partly filled 5f shell has several states in r²SCAN, and a calculation can end in one that is up to 0.1 eV per atom above the lowest, with another gap and another ranking of the magnetic orders.", "The moments on neptunium are the spins alone, without the orbital moment, which opposes the spin and is usually as large or larger. The real moments on neptunium, and their order, may be quite different, or they may vanish.", "Neptunium has no stable isotope, so this crystal is radioactive.", "With spin–orbit coupling a gap in r²SCAN is usually too narrow, so it needn't be nearer the real one than the gap without.", "r²SCAN can choose the wrong magnetic order, or give one to a crystal that really has none."], "caution": "Some of these results are doubtful; see the notes after them.", "values": {"formation_energy_eV_per_atom": -2.967, "energy_above_hull_meV_per_atom": 53, "cohesive_energy_eV_per_atom": 6.12, "band_gap_eV": 2.08, "gap_is_direct": false, "least_direct_gap_eV": 2.12, "density_g_per_cm3": 6.93, "volume_Å3_per_atom": 13.1, "magnetic_order": "ferromagnetic", "kind_of_order_is_decided_in_this_method": false, "net_moment_μB_per_formula_unit": 1.0, "formation_energy_with_spin_orbit_eV_per_atom": -3.002, "band_gap_with_spin_orbit_eV": 1.85, "dimensions_of_bonding": 3, "is_polar": false, "nearest_neighbours_Å": {"Ga–O": 2.0, "Np–O": 2.07, "Y–O": 2.29}, "neighbours": {"Y": "6 O at 2.29 Å [YO₆ octahedron]", "Ga": "6 O at 2.00 Å [GaO₆ octahedron, angles 85 to 92°]", "Np": "6 O at 2.07 Å [NpO₆ octahedron, angles 82 to 94°]", "O": "1 Ga at 2.00 Å, 1 Np at 2.07 Å and 1 Y at 2.29 Å"}, "shortest_distances_of_other_pairs_Å": {"Ga–Np": 3.04, "Y–Ga": 3.91, "Y–Np": 3.91}, "lowest_mixture_of_other_formulas": [{"formula": "Y3Ga5O12", "space_group": "Ia-3d", "share_of_atoms": 0.444, "formation_energy_eV_per_atom": -2.82, "structure_is_from": "the Materials Project"}, {"formula": "NpO3", "space_group": "I4/mcm", "share_of_atoms": 0.356, "formation_energy_eV_per_atom": -2.971, "structure_is_by_analogy": true}, {"formula": "Y2NpO6", "space_group": "P4_2/mnm", "share_of_atoms": 0.2, "formation_energy_eV_per_atom": -3.552, "structure_is_from": "Alexandria"}], "energy_above_that_mixture_meV_per_atom": 53}, "structure": {"cell": {"a": 5.26, "c": 9.837}, "sites": [["Y", "2b", 0, 0, 0], ["Ga", "2c", "1/3", "2/3", 0.25], ["Np", "2d", "2/3", "1/3", 0.25], ["O", "12i", 0.01, 0.3567, 0.1379]], "relaxed_in": "r²SCAN", "before_relaxation": {"source": "a calculated one from the Alexandria database", "space_group": "P-31c", "cell": {"a": 5.308, "c": 9.958}, "sites": [["Y", "2b", 0, 0, 0], ["Ga", "2c", "1/3", "2/3", 0.25], ["Np", "2d", "2/3", "1/3", 0.25], ["O", "12i", 0.0077, 0.355, 0.1378]]}}, "notes_on_the_results": {"notes": ["The lowest orders that were compared lie within 1 meV per magnetic atom of each other, so in this method the crystal would order only below about 10 K, if at all, unless other pairs of spins couple more strongly.", "Through its 6 O, Y shares corners with 6 Ga and 6 Np. Through its 6 O, Ga shares edges with 3 Np, and corners with 6 Y. Through its 6 O, Np shares edges with 3 Ga, and corners with 6 Y.", "The formation energy is relative to hcp Y (ferromagnetic in r²SCAN, unlike the real metal; the moments lower that metal by about 40 meV per Y atom), α-Ga, α-Np and O₂ molecules.", "The magnetic order is undecided, since the lowest states are too close to rank with confidence.", "The band gap is indirect, from M to Γ. Both edges of the gap belong to the majority spin. The least direct gap within one spin lies at Γ. r²SCAN puts the filled 5f levels of neptunium too high and the empty ones too low, so the real gap may be much wider than r²SCAN's, as it was by 1.5 to 2 eV in our tests of three dioxides."]}, "run_times": {"relaxation_and_ground_state": ["The learned potential PET-OMat, first guess at the structure, which DFT may not use (18 atoms): 8 s on 4 vCPUs (AMD EPYC).", "r²SCAN single point, 6 runs (18 atoms): from 7 s (48 k-points, light settings) to 29 s (48 k-points, spin-polarised) on 4 vCPUs (Intel Xeon), summing to 2.1 min.", "r²SCAN single point, 12 runs (spin-polarised): from 16 s (18 atoms, 196 k-points) to 1.7 min (36 atoms, 48 k-points, light settings) on 16 vCPUs, summing to 7.9 min.", "r²SCAN relaxation (18 atoms, 48 k-points, spin-polarised, 5 steps): 76 s on 16 vCPUs (AMD EPYC).", "r²SCAN single point with band energies, 2 runs (18 atoms, 196 k-points, spin-polarised): 27 s (bands at 52 k-points) and 28 s (bands at 9 k-points) on 16 vCPUs (Intel Xeon).", "r²SCAN single point with band energies (18 atoms, 32 k-points, bands at 11 k-points, spin-polarised): 31 s on 4 vCPUs (Intel Xeon).", "r²SCAN+SOC single point with band energies, 2 runs (18 atoms, 32 k-points): 93 s (bands at 11 k-points) and 6.6 min (with a search for the band edges over many further k-points) on 16 vCPUs (Intel Xeon).", "Together these used 5.1 vCPU-hours."]}}